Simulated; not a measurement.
{"formula": "V3Mo2Cr2", "space_group": "C2/m", "property": "relaxed structure and formation energy", "method": {"name": "r²SCAN", "program": "dft", "known_error": "On magnetic metals in our tests, it missed measured formation enthalpies by 0.08 eV per atom and volumes by 2% on average. Its competing phases and elements may have used any of our builds. Put on one zero, their energies agreed within 0.13 meV per atom in nine of ten, but about one magnetic run in fifty ended in another state."}, "notes": ["A learned potential took the relaxation's first steps, and DFT finished it. No distortion of lower symmetry was looked for, except any that an order of spins or orbitals brings, so the crystal may be unstable against one.", "The hull is built from a list of measured and predicted phases of these elements, in the same method. Most of those were relaxed by a learned potential and then loosely by DFT, which in a few left the potential's cell as it was.", "In our tests the cohesive energies of 22 transition metals missed by 0.4 eV per atom on average, and a compound carries its elements' errors in proportion.", "The states at the Fermi level are averaged over about 0.1 eV.", "A label such as V1 counts that element's sites, in the structure's order.", "The formation energy is relative to bcc V, bcc Mo and antiferromagnetic bcc Cr.", "Our list of phases has no other structure of this formula, so none was compared.", "r²SCAN puts the magnetic metals Cr, Fe and Co too low in energy beside many of their compounds, so one that has been made can seem unstable, most of all where that element is among its competing phases. In our tests, the formation energies of CoSb, Co₂P, Zr₂Co, HfCo₂, FeGe, FeSi and Cr₃Si lay about 0.1 to 0.2 eV per atom above measured ones, but those of Pt's alloys with Cr or Fe (CrPt₃, FePt, FePt₃ and Fe₃Pt) lay about as far below.", "r²SCAN can give a metal moments that are too large, or that the real one lacks, and can choose the wrong order."], "structure": {"cell": {"a": 9.486, "b": 3.004, "c": 6.746, "beta": 98.13}, "sites": [["V", "2a", 0, 0, 0], ["V", "4i", 0.1434, 0, 0.4264], ["Mo", "4i", 0.4274, 0, 0.2824], ["Cr", "4i", 0.2841, 0, 0.8581]], "relaxed_in": "r²SCAN", "before_relaxation": {"source": "a calculated one from the Alexandria database", "space_group": "C2/m", "cell": {"a": 9.545, "b": 3.001, "c": 6.687, "beta": 97.51}, "sites": [["V", "2a", 0, 0, 0], ["V", "4i", 0.1438, 0, 0.4229], ["Mo", "4i", 0.4252, 0, 0.2817], ["Cr", "4i", 0.2839, 0, 0.8604]]}}, "values": {"formation_energy_eV_per_atom": -0.01, "energy_above_hull_meV_per_atom": 76, "cohesive_energy_eV_per_atom": 4.62, "band_gap_eV": 0.0, "states_at_fermi_level_per_eV_per_atom": 0.68, "unenhanced_sommerfeld_coefficient_mJ_per_K2_per_mol_of_atoms": 1.61, "density_g_per_cm3": 7.83, "volume_Å3_per_atom": 13.59, "magnetic_order": "antiferromagnetic", "kind_of_order_is_decided_in_this_method": true, "net_moment_μB_per_formula_unit": 0.0, "dimensions_of_bonding": 3, "is_polar": false, "nearest_neighbours_Å": {"Mo–Cr": 2.58, "V–Mo": 2.59, "V–V": 2.6}, "neighbours": {"V1": "4 Mo at 2.59 Å, 6 Cr (4 at 2.61 and 2 at 2.98 Å) and 4 V at 3.00 Å", "V2": "6 V (2 at 2.60, 3 at 3.00 and 1 at 3.02 Å), 3 Cr (2 at 2.61 and 1 at 3.03 Å) and 5 Mo (2 at 2.61, 2 at 2.63 and 1 at 2.99 Å)", "Mo": "4 Cr (2 at 2.58, 1 at 2.99 and 1 at 3.02 Å), 7 V (6 at 2.59 to 2.63 and 1 at 2.99 Å) and 3 Mo (2 at 3.00 and 1 at 3.06 Å)", "Cr": "4 Mo (2 at 2.58, 1 at 2.99 and 1 at 3.02 Å), 4 Cr (2 at 2.59 and 2 at 3.00 Å) and 6 V (4 at 2.61, 1 at 2.98 and 1 at 3.03 Å)"}, "lowest_mixture_of_other_formulas": [{"formula": "V3Mo2", "space_group": "R-3m", "share_of_atoms": 0.714, "formation_energy_eV_per_atom": -0.121, "structure_is_by_analogy": true}, {"formula": "Cr", "share_of_atoms": 0.286}], "energy_above_that_mixture_meV_per_atom": 76}, "run_times": {"relaxation_and_ground_state": ["The learned potential PET-OMat, first guess at the structure, which DFT may not use (7 atoms): 11 s on 4 vCPUs (AMD EPYC).", "r²SCAN single point, 10 runs (7 atoms): from 13 s (384 k-points, light settings) to 32 s (960 k-points) on 4 vCPUs (AMD EPYC), summing to 3.8 min.", "r²SCAN single point, 18 runs (14 atoms, spin-polarised): from 14 s to 53 s (both of those: 192 k-points, light settings) on 16 vCPUs, summing to 7.2 min.", "r²SCAN relaxation, 7 runs: from 11 s (7 atoms, 432 k-points, 6 steps) to 54 s (14 atoms, 480 k-points, spin-polarised, 5 steps) on 16 vCPUs (AMD EPYC), summing to 3.2 min.", "r²SCAN single point, 3 runs (7 atoms, spin-polarised, light settings): from 61 s (400 k-points) to 72 s (375 k-points) on 4 vCPUs (AMD EPYC), summing to 3.4 min.", "r²SCAN single point with band energies (14 atoms, 480 k-points, bands at 314 k-points, spin-polarised): 52 s on 16 vCPUs (AMD EPYC).", "Together these used 3.5 vCPU-hours."]}}